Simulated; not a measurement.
{"material": "amorphous Si₁O₀.₈N₀.₈ on 3C-SiC", "family": "amorphous insulators on silicon, germanium and other cubic channels", "design": {"channel": "3C-SiC", "host": "Si", "guest": null, "share": 0.2, "nitrogen": 0.5}, "what": "band alignment of amorphous Si₁O₀.₈N₀.₈ and 3C-SiC(001), as the mean of 10 stacks", "method": "A stack is periodic, with two abrupt interfaces on 3C-SiC(001), and has no native oxide, interlayer, hydrogen or fixed charge. Both of the channel's faces end in Si. The insulator has just enough extra anions to take the electrons of the faces' cut bonds. The insulator was melted and quenched between the faces by the learned potential PET-MAD, with every mass set to 25 u, under restraints that keep the channel whole, its back bonds free of anions, the anions apart and the film unpolarised. Then r²SCAN relaxed it for up to about eight steps at one k-point, with the channel's inner planes held, and lined up the two sides by the potentials at their atoms. The insulator's edges are medians over 5 cells of the glass alone, which PET-MAD quenched and r²SCAN relaxed. They are from PBE0 with 1/ε∞ of exact exchange, in one snapshot of PET-MAD's zero-point and 300 K vibrations. The channel's edges are HSE06's at r²SCAN's lattice, with the valence edge raised as spin–orbit coupling raises r²SCAN's. The code is our DFT code, but for the channel's lattice and spin–orbit shift and the glass's ε∞, which are VASP's. The optical permittivity is from r²SCAN in VASP.", "check_against_measurements": {"summary": "This method failed its check, against internal photoemission from one group on 12 channels and photoemission from seven groups on silicon. Between channels, a change in the insulator's conduction edge over the channel's valence edge was 0.68 eV off (root mean square), where 0.5 was allowed and predicting no change gives 0.70. A change of insulator was 0.69 eV off for electrons, against 0.64, and 0.87 for holes, against 0.92. Without silica, both were about twice as far off as predicting no change. Against internal photoemission, the conduction edges of insulators other than silica lay 0.5 eV too low on silicon, on average, and 0.5 eV too high on germanium. Barriers for holes were 0.7 eV too high on average, and Al₂O₃'s and HfO₂'s on silicon 0.9 to 2.3 eV too high. Nine of the alloy channels weren't compared, SiGe among them. The channel's gap, which the barrier for electrons subtracts, is unchecked, as are the density, the permittivity and the bonds.", "properties": {}}, "caveats": ["The potential feels no long-range field, and it sets where the ions near the interface end up, and so the interface's dipole. Melting eight pairs again in r²SCAN moved their mean barriers by up to 0.7 eV, and the standard errors leave that out.", "A stack has a gap if r²SCAN gives it over 0.3 eV at its one k-point. The others are averaged in, and the mean is unsound if they are the majority.", "By our own rule, a cell is partly crystallised if its cations' strongest Bragg peak is over half a perfect crystal's. Glassy ones have 0.15 to 0.4 of it, and some lie between.", "The hybrid's gaps of these glasses can miss those of real films by about 2 eV either way. Silica's is 9.9 eV against a measured 8.9 (Afanas'ev and Stesmans, 2000)."], "against_photoemission": "This very pair wasn't compared. In the check's SiO₂ on 3C-SiC, the insulator's conduction edge over the channel's valence edge is within 0.1 eV of one group's measured value, and the barrier for holes is 1.09 eV above what follows from that group's gap of the insulator. Nitrogen moves the valence edge, and this design may miss by another amount.", "percent_of_stacks_with_a_gap": 80.0, "channel_gap_ev": 2.221, "values": {"electron_barrier_ev": 3.466, "hole_barrier_ev": 0.74, "insulator_gap_ev": 6.428, "density_g_cm3": 2.489, "optical_permittivity": 2.884}, "standard_errors_of_sampling": {"electron_barrier_ev": 0.164, "hole_barrier_ev": 0.188, "insulator_gap_ev": 0.047, "density_g_cm3": 0.036, "optical_permittivity": 0.039}, "standard_deviation_between_stacks_ev": 0.44, "with_the_glass_edges_from": {"r2scan": {"electron_barrier_ev": 2.618, "hole_barrier_ev": -0.917}, "hse06": {"electron_barrier_ev": 2.881, "hole_barrier_ev": -0.234}, "dielectric_dependent_pbe0_at_rest": {"electron_barrier_ev": 3.541, "hole_barrier_ev": 0.658}}, "partly_crystallised_but_counted_with_the_rest": {"stacks": "0 of 10", "cells_of_the_glass": "0 of 5"}, "definitions": "The barrier for holes is the channel's valence edge less the insulator's, and that for electrons is the insulator's conduction edge less the channel's. By our own rule, the glass's valence edge passes over one filled level for every 20 anions, which in oxides usually puts it 0.2 to 0.7 eV under the highest, and with nitrogen can put it further. Its conduction edge passes over up to as many empty levels that are spread over fewer than ten atoms.", "run_times": ["r²SCAN and HSE06 on the channel's crystal in our DFT code (8 atoms): 9 s on 16 vCPUs (AMD EPYC).", "melt, quench and vibrations of the glass with PET-MAD, 6 runs (125 atoms): 1,807 to 3,124 s each on 4 vCPUs (AMD EPYC).", "r²SCAN relaxation of the glass in our DFT code, 5 runs (125 atoms): 89 to 434 s each on 16 vCPUs (AMD EPYC).", "levels of the glass in our DFT code, once with HSE06 and twice with dielectric-dependent PBE0, 5 runs (125 atoms): 281 to 481 s each on 16 vCPUs (AMD EPYC, Intel Xeon).", "r²SCAN relaxation of the glass in our DFT code, with no result: 279 s on 16 vCPUs (AMD EPYC).", "melt and quench of the insulator on the channel with PET-MAD, 10 runs (250 atoms): 589 to 2,887 s each on 16 vCPUs (AMD EPYC, Intel Xeon).", "r²SCAN relaxation of the stack in our DFT code, 10 runs (250 atoms): 67 to 218 s each on 16 vCPUs (AMD EPYC, Intel Xeon)."]}